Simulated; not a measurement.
{"formula": "Hf5NbZn4", "space_group": "P4/mmm", "property": "Bader charges", "method": {"name": "r²SCAN, with Bader's analysis of the density", "program": "our DFT code", "known_error": "In our tests on over 100 crystals, our DFT code's and VASP's mean charges of an element differed by 0.01 e in the median, and by about 0.3 e at most, in perchlorates, where our DFT code's match a calculation with all the electrons."}, "notes": ["Sites are numbered by element in the order of the structure's list, and are given only where an element's atoms differ by 0.05 e or more.", "A Bader charge is not an oxidation state: in a salt it's usually smaller, and in an alloy it also counts how the atoms share the space.", "Our own script averages the atoms' charges, and gives any maximum of the density on a bond between two like atoms of a non-metal or metalloid to those atoms.", "Electrons between the atoms, as in an electride, count as an atom's unless the density has a maximum there.", "The values leave out spin–orbit coupling."], "values": {"mean_charges_e": {"Hf": 0.98, "Nb": -0.63, "Zn": -1.07}, "charges_of_unlike_sites_e": {"Hf1": 1.05, "Hf2": 1.07, "Hf3": 0.85}, "mean_basin_volumes_Å3": {"Hf": 17.0, "Nb": 21.3, "Zn": 19.0}}, "structure": {"cell": {"a": 3.317, "c": 16.573}, "sites": [["Hf", "1a", 0, 0, 0], ["Hf", "2g", 0, 0, 0.1959], ["Hf", "2g", 0, 0, 0.3952], ["Nb", "1d", 0.5, 0.5, 0.5], ["Zn", "2h", 0.5, 0.5, 0.0974], ["Zn", "2h", 0.5, 0.5, 0.2941]], "relaxed_in": "r²SCAN", "starting_structure": "a calculated one from the Alexandria database"}, "ground_state": {"method": "r²SCAN", "program": "our DFT code", "energy_above_hull_meV_per_atom": 34, "magnetic_order": "none"}, "run_times": {"this_property": ["Our DFT code, r²SCAN single point with Bader charges (10 atoms, 484 k-points): 36 s on 4 vCPUs (AMD EPYC)."]}}